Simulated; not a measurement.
{"formula": "V6MnRu5", "space_group": "Immm", "property": "electric field gradients and quadrupole couplings", "method": {"name": "r²SCAN", "program": "dft", "known_error": "In our tests on 74 crystals, none a known magnet or with a U, 83 quadrupole couplings lay typically 10% from the measured ones, but small ones can be far off, and in four salts with nearly degenerate d orbitals Fe's Mössbauer splittings were mostly 1.6 to 3 times too large."}, "notes": ["The gradients are for atoms at rest. Vzz is the tensor's principal value of largest size. A coupling is the size of eQVzz/h, for the isotope's tabulated quadrupole moment Q (Stone, IAEA, INDC(NDS)-0833, 2021). A site's number counts its element's sites in the structure's order.", "The gradients are those of the magnetic state, whose order, uneven filling of the orbitals or slight distortion can give a site a gradient or an asymmetry that the structure's symmetry forbids. Where it makes a site's atoms differ, the largest is given. An NQR line leaves out the hyperfine field of that order, which would split it.", "The remaining notes are on the crystal's structure and ground state.", "r²SCAN can give a metal moments that are too large, or that the real one lacks, and can choose the wrong order."], "caution": "Some of these results are doubtful; see the notes after them.", "values": {"sites": {"V1": {"Vzz_1e21_V_per_m2": -0.31, "asymmetry": 0.72, "Vzz_axis": "along a", "isotope": "51V", "quadrupole_coupling_size_MHz": 0.391, "highest_NQR_line_MHz": 0.079}, "V2": {"Vzz_1e21_V_per_m2": -0.3, "asymmetry": 0.35, "Vzz_axis": "at 15° to its shortest bond (to Mn)", "isotope": "51V", "quadrupole_coupling_size_MHz": 0.379, "highest_NQR_line_MHz": 0.08}, "Mn": {"Vzz_1e21_V_per_m2": -1.22, "asymmetry": 0.24, "isotope": "55Mn", "quadrupole_coupling_size_MHz": 9.76, "highest_NQR_line_MHz": 2.9}, "Ru1": {"Vzz_1e21_V_per_m2": null}, "Ru2": {"Vzz_1e21_V_per_m2": -0.72, "asymmetry": 0.27, "isotope": "101Ru", "quadrupole_coupling_size_MHz": 8.06, "highest_NQR_line_MHz": 2.38}, "Ru3": {"Vzz_1e21_V_per_m2": null}}}, "structure": {"cell": {"a": 4.211, "b": 5.983, "c": 12.688}, "sites": [["V", "4g", 0, 0.2439, 0], ["V", "8l", 0, 0.2539, 0.3375], ["Mn", "2b", 0, 0.5, 0.5], ["Ru", "2c", 0.5, 0.5, 0], ["Ru", "4i", 0, 0, 0.1694], ["Ru", "4j", 0.5, 0, 0.3317]], "relaxed_in": "r²SCAN", "starting_structure": "a calculated one from the Alexandria database"}, "ground_state": {"method": "r²SCAN", "program": "dft", "energy_above_hull_meV_per_atom": 59, "magnetic_order": "ferrimagnetic"}, "notes_on_the_results": {"notes": ["In 10²¹ V/m², Vzz comes out as +0.06 (asymmetry 0.01) at Ru1 and +0.32 (asymmetry 0.72) at Ru3. That isn't given as a value, since it changes much with the k-points.", "At V1, a coarser mesh of k-points changes the gradient by 8%.", "At V2, a coarser mesh of k-points changes the gradient by 8%.", "By Löwdin's projections, V1's d orbitals hold 3.84 electrons, and dxy + dx²−y² − (dxz + dyz)/2 − dz² is −0.06, with z along the axis of Vzz; V2's d orbitals hold 3.83 electrons, and dxy + dx²−y² − (dxz + dyz)/2 − dz² is −0.06, with z along the axis of Vzz. These counts move charge from anions to cations, so they compare only between sites with like neighbours, and to about 0.03 electron. A positive imbalance makes Vzz more positive, but uneven p orbitals, which aren't counted, often outweigh it.", "At Mn and Ru2, a coarser mesh of k-points may change the gradient by up to a quarter, or by 0.04 × 10²¹ V/m² where it is small."]}, "run_times": {"this_property": ["r²SCAN single point with electric field gradients, 2 runs (12 atoms, spin-polarised): 42 s (540 k-points) and 76 s (1,125 k-points) on 16 vCPUs (AMD EPYC).", "r²SCAN single point (12 atoms, 540 k-points, spin-polarised): 49 s on 16 vCPUs (AMD EPYC).", "Together these used 45 vCPU-minutes."]}}